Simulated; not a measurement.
{"formula": "MgRuSi", "space_group": "P4/nmm", "property": "electric field gradients and quadrupole couplings", "method": {"name": "r²SCAN", "program": "dft", "known_error": "In our tests on 74 crystals, 83 quadrupole couplings of various elements lay typically 10% from the measured ones, and within 25% four times in five, though small ones can be far off."}, "notes": ["The gradients are for atoms at rest. Vzz is the tensor's principal value of largest size. A coupling is the size of eQVzz/h, for the isotope's tabulated quadrupole moment Q (Stone, IAEA, INDC(NDS)-0833, 2021)."], "caution": "Some of these results are doubtful; see the notes after them.", "values": {"sites": {"Mg": {"Vzz_1e21_V_per_m2": -1.65, "asymmetry": 0.0, "Vzz_axis": "along c (towards a neighbouring Si)", "isotope": "25Mg", "quadrupole_coupling_size_MHz": 7.93, "highest_NQR_line_MHz": 2.38}, "Ru": {"Vzz_1e21_V_per_m2": 8.71, "asymmetry": 0.0, "isotope": "101Ru", "quadrupole_coupling_size_MHz": 96.8, "highest_NQR_line_MHz": 29.0}, "Si": {"Vzz_1e21_V_per_m2": 0.22, "asymmetry": 0.0}}}, "structure": {"origin_choice": 2, "cell": {"a": 4.122, "c": 5.882}, "sites": [["Mg", "2c", 0.25, 0.25, 0.3244], ["Ru", "2a", 0.75, 0.25, 0], ["Si", "2c", 0.25, 0.25, 0.7958]], "relaxed_in": "r²SCAN", "starting_structure": "a calculated one, made by putting other elements into a structure from the Materials Project or the Crystallography Open Database and relaxing it with the learned potential PET-OMat"}, "ground_state": {"method": "r²SCAN", "program": "dft", "energy_above_hull_meV_per_atom": 11, "magnetic_order": "none"}, "notes_on_the_results": {"notes": ["At Ru and Si, a coarser mesh of k-points may change the gradient by up to a quarter, or by 0.04 × 10²¹ V/m² where it is small.", "The remaining notes are on the crystal's structure and ground state.", "The crystal lies 11 meV per atom above another structure of this formula, one from OQMD in space group Pnma."]}, "run_times": {"this_property": ["r²SCAN single point with electric field gradients (6 atoms, 3,920 k-points): 9 s on 16 vCPUs (AMD EPYC).", "r²SCAN single point with electric field gradients (6 atoms, 1,792 k-points): 13 s on 4 vCPUs (AMD EPYC).", "Together these used 3.3 vCPU-minutes."]}}